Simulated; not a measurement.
{"formula": "CuInP2Se6", "space_group": "P-31c", "property": "spin–orbit splittings at the band edges", "method": {"name": "r²SCAN with spin–orbit coupling", "program": "dft", "known_error": "In our tests on 11 semiconductors with no atom heavier than tellurium, r²SCAN's split-off energies were typically 5% under the measured ones (in Carrier and Wei, arXiv:cond-mat/0403409), while its gaps are usually too narrow, and its spin splittings have had only one test against measurement (Sakano et al., arXiv:1205.3005)."}, "notes": ["The bands, and so the gap, were made self-consistent with spin–orbit coupling, with no atom moved.", "The crystal has an inversion, which with time reversal keeps every level twofold, so no band's spins are split.", "The remaining notes are on the crystal's structure and ground state.", "A real form can lie above another if it is made at high pressure or temperature. DFT can also misrank two forms, as r²SCAN puts rutile above anatase, and hcp Co above bcc.", "r²SCAN+rVV10 puts Cu's and Ag's filled d levels too high, so such a compound's gap is typically 0.6 to 1.1 eV too narrow, and can close."], "caution": "The crystal's structure or ground state is in some doubt; see the notes after the results.", "values": {"r²SCAN_gap_without_the_coupling_eV": 0.55, "r²SCAN_gap_with_the_coupling_eV": 0.53, "valence_top_at": "Γ", "conduction_bottom_at": "Γ", "valence_spin_splitting_meV": 0, "valence_spin_splitting_coefficient_α_eV_Å": 0, "conduction_spin_splitting_meV": 0, "conduction_spin_splitting_coefficient_α_eV_Å": 0}, "structure": {"cell": {"a": 6.369, "c": 13.322}, "sites": [["Cu", "2c", "1/3", "2/3", 0.25], ["In", "2a", 0, 0, 0.25], ["P", "4f", "1/3", "2/3", 0.6657], ["Se", "12i", 0.0064, 0.3474, 0.1225]], "relaxed_in": "r²SCAN+rVV10", "starting_structure": "a calculated one from the Materials Project"}, "ground_state": {"method": "r²SCAN+rVV10", "program": "dft", "energy_above_hull_meV_per_atom": 13, "magnetic_order": "none"}, "notes_on_the_results": {"notes": ["Without the coupling, neither edge is a threefold level that lies clear of the other bands, so no split-off energy is given.", "The remaining notes are on the crystal's structure and ground state.", "The crystal lies 13 meV per atom above another structure of this formula, one from our own calculations in space group P31c."]}, "run_times": {"this_property": ["r²SCAN single point, 2 runs (20 atoms): 15 s (32 k-points) and 24 s (108 k-points) on 4 vCPUs (AMD EPYC).", "r²SCAN single point with band energies, 3 runs (20 atoms, 75 k-points): from 6 s (bands at 12 k-points) to 17 s (bands at 53 k-points) on 16 vCPUs (AMD EPYC), summing to 37 s.", "r²SCAN+SOC single point with band energies (20 atoms, 48 k-points, with a search for the band edges over many further k-points): 36 s on 16 vCPUs (AMD EPYC).", "Together these used 22 vCPU-minutes."]}}